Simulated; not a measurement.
{"formula": "HoP5O14", "space_group": "C2/c", "property": "electric field gradients and quadrupole couplings", "method": {"name": "r²SCAN", "program": "our DFT code", "known_error": "In our tests on 74 crystals, 83 quadrupole couplings of various elements lay typically 10% from the measured ones, and within 25% four times in five, though small ones can be far off."}, "notes": ["The gradients are for atoms at rest. Vzz is the tensor's principal value of largest size. A coupling is the size of eQVzz/h, for the isotope's tabulated quadrupole moment Q (Stone, IAEA, INDC(NDS)-0833, 2021). A site's number counts its element's sites in the structure's order.", "Any hyperfine field from the 4f moments of Ho is left out.", "The remaining notes are on the crystal's structure and ground state.", "Ho is calculated as trivalent, with its 4f electrons held in the core, so their moment and levels are left out. Its PAW file is pslibrary's, regenerated with an added f projector that was set by agreement with VASP.", "The gap in r²SCAN is usually too narrow, but the 4f levels that are left out, above all Pr's and Tb's, can really lie inside a wide gap, and make the real one narrower still."], "structure": {"cell": {"a": 12.886, "b": 12.769, "c": 12.414, "beta": 91.38}, "sites": [["Ho", "4e", 0, 0.0198, 0.25], ["Ho", "4e", 0, 0.4686, 0.25], ["P", "8f", 0.0242, 0.3495, 0.5335], ["P", "8f", 0.1458, 0.0337, 0.9993], ["P", "8f", 0.149, 0.1686, 0.6031], ["P", "8f", 0.1766, 0.2482, 0.2601], ["P", "8f", 0.1824, 0.3638, 0.8908], ["O", "8f", 0.0245, 0.3994, 0.4268], ["O", "8f", 0.0601, 0.4038, 0.6332], ["O", "8f", 0.0771, 0.0652, 0.0877], ["O", "8f", 0.0861, 0.2402, 0.5223], ["O", "8f", 0.0897, 0.1285, 0.6931], ["O", "8f", 0.0916, 0.3023, 0.944], ["O", "8f", 0.112, 0.0378, 0.8857], ["O", "8f", 0.1147, 0.1547, 0.2845], ["O", "8f", 0.1276, 0.349, 0.2316], ["O", "8f", 0.1527, 0.4521, 0.8216], ["O", "8f", 0.1936, 0.0826, 0.5266], ["O", "8f", 0.2429, 0.2735, 0.8355], ["O", "8f", 0.2448, 0.2374, 0.6363], ["O", "8f", 0.2493, 0.3973, 0.9926]], "relaxed_in": "r²SCAN", "starting_structure": "a measured one from the Crystallography Open Database"}, "values": {"sites": {"Ho1": {"Vzz_1e21_V_per_m2": null}, "Ho2": {"Vzz_1e21_V_per_m2": null}, "P1": {"Vzz_1e21_V_per_m2": -9.29, "asymmetry": 0.38}, "P2": {"Vzz_1e21_V_per_m2": -9.3, "asymmetry": 0.43}, "P3": {"Vzz_1e21_V_per_m2": -4.91, "asymmetry": 0.12}, "P4": {"Vzz_1e21_V_per_m2": -9.23, "asymmetry": 0.53}, "P5": {"Vzz_1e21_V_per_m2": -4.88, "asymmetry": 0.16}, "O1": {"Vzz_1e21_V_per_m2": 8.97, "asymmetry": 0.09, "Vzz_axis": "towards a neighbouring P", "isotope": "17O", "quadrupole_coupling_size_MHz": 5.55, "highest_NQR_line_MHz": 1.66}, "O2": {"Vzz_1e21_V_per_m2": 8.46, "asymmetry": 0.17, "Vzz_axis": "towards a neighbouring P", "isotope": "17O", "quadrupole_coupling_size_MHz": 5.24, "highest_NQR_line_MHz": 1.56}, "O3": {"Vzz_1e21_V_per_m2": 8.52, "asymmetry": 0.08, "Vzz_axis": "towards a neighbouring P", "isotope": "17O", "quadrupole_coupling_size_MHz": 5.27, "highest_NQR_line_MHz": 1.58}, "O4": {"Vzz_1e21_V_per_m2": 14.0, "asymmetry": 0.3, "Vzz_axis": "at 22° to its shortest bond (to P)", "isotope": "17O", "quadrupole_coupling_size_MHz": 8.66, "highest_NQR_line_MHz": 2.56}, "O5": {"Vzz_1e21_V_per_m2": 7.86, "asymmetry": 0.11, "Vzz_axis": "towards a neighbouring P", "isotope": "17O", "quadrupole_coupling_size_MHz": 4.86, "highest_NQR_line_MHz": 1.46}, "O6": {"Vzz_1e21_V_per_m2": 13.1, "asymmetry": 0.56, "Vzz_axis": "at 25° to its shortest bond (to P)", "isotope": "17O", "quadrupole_coupling_size_MHz": 8.11, "highest_NQR_line_MHz": 2.31}, "O7": {"Vzz_1e21_V_per_m2": 8.73, "asymmetry": 0.04, "Vzz_axis": "towards a neighbouring P", "isotope": "17O", "quadrupole_coupling_size_MHz": 5.4, "highest_NQR_line_MHz": 1.62}, "O8": {"Vzz_1e21_V_per_m2": 9.04, "asymmetry": 0.11, "Vzz_axis": "towards a neighbouring P", "isotope": "17O", "quadrupole_coupling_size_MHz": 5.6, "highest_NQR_line_MHz": 1.67}, "O9": {"Vzz_1e21_V_per_m2": 8.91, "asymmetry": 0.03, "Vzz_axis": "towards a neighbouring P", "isotope": "17O", "quadrupole_coupling_size_MHz": 5.52, "highest_NQR_line_MHz": 1.65}, "O10": {"Vzz_1e21_V_per_m2": 8.0, "asymmetry": 0.32, "Vzz_axis": "towards a neighbouring P", "isotope": "17O", "quadrupole_coupling_size_MHz": 4.95, "highest_NQR_line_MHz": 1.46}, "O11": {"Vzz_1e21_V_per_m2": 13.4, "asymmetry": 0.46, "Vzz_axis": "at 25° to its shortest bond (to P)", "isotope": "17O", "quadrupole_coupling_size_MHz": 8.32, "highest_NQR_line_MHz": 2.4}, "O12": {"Vzz_1e21_V_per_m2": 14.6, "asymmetry": 0.19, "Vzz_axis": "at 19° to its shortest bond (to P)", "isotope": "17O", "quadrupole_coupling_size_MHz": 9.03, "highest_NQR_line_MHz": 2.69}, "O13": {"Vzz_1e21_V_per_m2": 14.3, "asymmetry": 0.25, "Vzz_axis": "at 21° to its shortest bond (to P)", "isotope": "17O", "quadrupole_coupling_size_MHz": 8.88, "highest_NQR_line_MHz": 2.63}, "O14": {"Vzz_1e21_V_per_m2": 13.3, "asymmetry": 0.41, "Vzz_axis": "at 24° to its shortest bond (to P)", "isotope": "17O", "quadrupole_coupling_size_MHz": 8.22, "highest_NQR_line_MHz": 2.39}}}, "ground_state": {"method": "r²SCAN", "program": "our DFT code", "energy_above_hull_meV_per_atom": 0, "magnetic_order_without_4f_moments": "none"}, "notes_on_the_results": {"notes": ["In 10²¹ V/m², Vzz comes out as +7.09 (asymmetry 0.46) at Ho1 and +4.8 (asymmetry 0.22) at Ho2. That isn't given as a value, since the 4f electrons are frozen as a round shell, which leaves out their own gradient.", "By Löwdin's projections, O12's p orbital along the axis of Vzz holds 1.47 electrons, and the two across it 1.81 each on average; O13's p orbital along the axis of Vzz holds 1.47 electrons, and the two across it 1.81 each on average; O4's p orbital along the axis of Vzz holds 1.47 electrons, and the two across it 1.81 each on average. These counts move charge from anions to cations, so they compare only between sites with like neighbours, and to about 0.03 electron. In our tests such counts followed large changes of a gradient, but not always those of about 10%."]}, "run_times": {"this_property": ["Our DFT code, r²SCAN single point with electric field gradients (80 atoms, 36 k-points): 67 s on 16 vCPUs (Intel Xeon).", "Our DFT code, r²SCAN single point (80 atoms, 36 k-points): 60 s on 16 vCPUs (AMD EPYC).", "Together these used 34 vCPU-minutes."]}}